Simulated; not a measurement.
{"formula": "NaBa3IrO6", "space_group": "R-3c", "property": "magnetic ground state among collinear orders", "method": {"name": "r²SCAN", "program": "dft", "known_error": "On insulators without a U in our tests, it told rightly whether a magnet has a net moment or is an antiferromagnet in 124 of 135, missed measured ordered moments by 0.4 μB on average, and gave an order to 9 of 22 that really have none. Its competing phases and elements may have used one too. Put on one zero, their energies agreed within 0.13 meV per atom in nine of ten, but about one magnetic run in fifty ended in another state."}, "notes": ["The moments are spins alone, and a site's is that within a sphere whose radius is about 0.4 of its atom's shortest bond. That holds only a third to three quarters of a 4d or 5d ion's spin.", "The values with spin–orbit coupling rest on a further run, with no atom moved and the spins started along c. All the others leave it out.", "The magnetic orders were compared without spin–orbit coupling, which is strong on Ir, and can change which is lowest."], "caution": "Some of these results are doubtful; see the notes after them.", "structure": {"cell": {"a": 10.143, "c": 11.9}, "sites": [["Na", "6a", 0, 0, 0.25], ["Ba", "18e", 0.3562, 0, 0.25], ["Ir", "6b", 0, 0, 0], ["O", "36f", 0.0169, 0.167, 0.4008]], "relaxed_in": "r²SCAN", "starting_structure": "a measured one from the Crystallography Open Database"}, "values": {"magnetic_order": "antiferromagnetic", "kind_of_order_is_decided_in_this_method": true, "net_moment_μB_per_formula_unit": 0.0, "site_moments_μB": {"Ir": [0.81, -0.81], "O": [0.19, -0.19, 0.07, -0.07]}, "with_spin_orbit": {"sizes_of_spin_moments_μB": {"Ir": 0.73, "O": {"from": 0.06, "to": 0.17}}}, "without_it_on_the_same_k_points": {"sizes_of_spin_moments_μB": {"Ir": 0.82, "O": {"from": 0.06, "to": 0.19}}}, "list_of_orders": [{"order": "the ground state's order (spins opposed in half of the Ir–Ir pairs at 5.94 Å, half at 6.18 Å and 2/3 at 7.07 Å)", "energy_meV_per_magnetic_atom": -0.6}, {"order": "parallel spins", "energy_meV_per_magnetic_atom": 0}, {"order": "spins opposed in none of the Ir–Ir pairs at 5.94 Å, 2/3 at 6.18 Å and 2/3 at 7.07 Å", "energy_meV_per_magnetic_atom": 3.0}, {"order": "spins opposed in all of the Ir–Ir pairs at 5.94 Å, 1/3 at 6.18 Å and 2/3 at 7.07 Å", "energy_meV_per_magnetic_atom": 6.0}]}, "ground_state": {"method": "r²SCAN", "program": "dft", "energy_above_hull_meV_per_atom": 0}, "notes_on_the_results": {"notes": ["By their coarse meshes of k-points, the list's energies can be several meV off.", "Spins are opposed in half of the Ir–Ir pairs at 5.95 Å and in half at 6.18 Å.", "This is the lowest state found from ten collinear starts. The list's distances and energies, per Ir, are from rougher runs with fewer k-points, on the structure to which parallel spins first relaxed. With the two compared states relaxed and with the full k-points, this state lies 2.0 meV per Ir below parallel spins. The list leaves out further states, from +6.8 up.", "The starting structure's symmetry leaves electrons in a partly filled degenerate level, which this order's lower symmetry splits. Parallel spins weren't found with the same distortion, so the small difference between the two may hold more than a coupling of the spins.", "In its magnetic order, a distortion strains the crystal by up to 0.8% and shifts atoms by up to 0.05 Å, which is averaged out in the structure that is given. Before that averaging, Ir has 6 O (2 at 1.95 and 4 at 2.03 Å).", "The ground state's band edges weren't searched for again with spin–orbit coupling, so its gap with that may be too wide.", "Without a U, the gap in r²SCAN of a compound with moments on an open d shell can be several times too narrow.", "By the formula's charges, its Ir has four 5d electrons, and in an octahedron spin–orbit coupling usually leaves such an ion with no moment (J = 0). So the real crystal may well have no moments on Ir, and no order of them. In our tests K₂OsBr₆ and Ba₂YIrO₆ kept their moments even with the coupling, though both are really non-magnetic (Warzanowski et al., doi:10.1103/PhysRevB.108.125120, 2023; and Hammerath et al., arXiv:1707.06027, 2017)."]}}